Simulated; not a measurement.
{"formula": "Ba2BiSbO6", "space_group": "C2/m", "property": "point defect", "of": {"defect": "Si on Sb's site"}, "method": {"name": "HSE06 supercell at one k-point, with the atoms held where r²SCAN left them after a search in PBEsol, and corrected for its size", "program": "VASP 6.6.1, with our DFT code for the band gap and the permittivities, and pydefect 0.10.1 for the correction", "known_error": "Only two deep acceptors' levels were checked, which were 0.06 and 0.13 eV deeper than measured."}, "notes": ["Charges from +1 to −1 were calculated, in a supercell of 60 atoms whose images lie 10.5 Å apart. There, at one mean-value k-point, away from Γ, VASP relaxed nine defect structures with PBEsol, and then, with r²SCAN, the best at each charge that the defect held. A relaxation stops, often at its first step in the second functional, once it is predicted to gain under 4 meV more in the first or 8 meV in the second, and that gain is counted. One that runs out of steps may have up to 50 meV left. The size correction (after Kumagai and Oba) uses a static permittivity of 28 to 32 by axis.", "This Si has no valence electron left to give once the defect's charge is −1, so at +1 the further holes are on the host's atoms. Only the nearest neighbours are listed, so longer bonds may be left out.", "In such a compound of Bi, HSE06's gap may be too wide as well as too narrow, and the levels' depths err with it.", "The remaining notes are on the crystal's structure and ground state.", "With spin–orbit coupling a gap in r²SCAN is usually too narrow, so it needn't be nearer the real one than the gap without."], "values": {"host_band_gap_eV": 2.81, "stable_charges": [1, -1], "transition_levels": [{"charges": "+1/-1", "above_valence_band_eV": 0.65, "below_conduction_band_eV": 2.16}]}, "structure": {"cell": {"a": 10.465, "b": 6.041, "c": 6.094, "beta": 125.32}, "sites": [["Ba", "4i", 0.2489, 0, 0.7459], ["Bi", "2a", 0, 0, 0], ["Sb", "2d", 0, 0.5, 0.5], ["O", "4i", 0.2692, 0, 0.2141], ["O", "8j", 0.0294, 0.2666, 0.2999]], "relaxed_in": "r²SCAN", "starting_structure": "a measured one from the Crystallography Open Database"}, "ground_state": {"method": "r²SCAN", "program": "our DFT code", "energy_above_hull_meV_per_atom": 0, "magnetic_order": "none"}, "notes_on_the_results": {"notes": ["VASP then ran HSE06 on three of the defect's structures and on the perfect cell, with the atoms held. Those are the states that were stable in r²SCAN or might become so, and the hybrid hasn't tested any other charge. The valence-band top is the perfect cell's highest level, moved by r²SCAN's step from its k-point to the true top, and the gap of 2.8 eV is HSE06's by our DFT code. These values leave out spin–orbit coupling, which narrows the ground state's gap by 0.26 eV.", "As the Fermi level rises through the gap, the defect's charge goes from +1 to −1. (+1/−1) lies 0.65 eV above the valence-band top and 2.16 eV below the conduction-band bottom. It takes more than one electron at once (negative U), and there the charge 0 lies 0.48 eV higher.", "Counting from the valence-band top, the study from r²SCAN's energies, in the same gap, has (+1/−1) at 0.74 eV.", "At a charge of −1, it has 6 O at 1.86 Å, where Sb had 6 O at 2.00 Å. At a charge of +1, it has 5 O at 1.71 to 1.84 Å, where Sb had 6 O at 2.00 Å (of which 1 O is now 2.68 Å away), and lies 0.3 Å off the site.", "The remaining notes are on the crystal's structure and ground state.", "Without spin–orbit coupling, a wide gap in r²SCAN of an oxide of Bi is typically within about 10% of the measured edge of absorption."]}, "run_times": {"this_property": ["Our DFT code, r²SCAN single point (10 atoms, 4×4×4 k-mesh): 8 s on 4 vCPUs (AMD EPYC).", "Our DFT code, HSE06 single point with band energies (10 atoms, 4×4×4 k-mesh, bands at 3 k-points): 40 s on 16 vCPUs (AMD EPYC).", "Our DFT code, r²SCAN single point with band energies (10 atoms, 5×5×5 k-mesh, bands at 4 k-points): 10 s on 4 vCPUs (AMD EPYC).", "Our DFT code, r²SCAN DFPT Γ-point phonons, permittivity and Born charges with their ground state (10 atoms, 4×4×4 k-mesh, further k-points of its own for the field's response): 22 s on 16 vCPUs (AMD EPYC).", "pydefect, finite-size charge corrections, 14 runs: 2 to 3 s each on 4 vCPUs, summing to 31 s.", "Its runs, timed or not, include those on the perfect crystal, and the semilocal search for the defect's structures."]}}